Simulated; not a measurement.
{"series": "A molecule breaks one of a surface atom's bonds (the proton's relay: none; the surface: Si₀.₅Ge₀.₅(100), with OH on each dimer's Si and H on its Ge, on alternate sides of the row; the site: 4; the bond: to *GeH (a dimer bond); the atom's end groups: (OH); the atom's bonds to the solid: 3)", "what_changes": "the etchant", "about": "These values are gathered from the members' own records, and the series may have further members that aren't given here. A pair of members is compared in the methods that have both. The methods disagree on it if two put it in opposite orders, each by more than any stated margin, and it's otherwise too close to tell if one is within that margin. Signs are counted likewise. A percentage is null where the mean size is within the margin. Agreement between methods doesn't show that they're right.", "quantities": [{"quantity": "the barrier from the lowest earlier minimum on the surface to the saddle, in eV", "methods_and_checks": [{"for": ["HBr", "HCl"], "about": "Plane-wave PAW DFT on slabs in VASP 6.6.1, with no zero-point terms. A learned potential proposed the structures, r²SCAN+rVV10 converged them, and any other method is a single point on those. Where 17 saddles from the same search were set against experiments, mostly for small molecules on silicon and metals, r²SCAN+rVV10's energy from the gas was off by 0.38 eV on average (70% of their mean size), and too low in 16. Against seven measured activation energies of eliminations from silanes, halodisilanes and germanes in the gas, r²SCAN+rVV10 with zero-point terms was off by 0.18 eV on average (8%), and missed our mark on the changes between like reactions (0.28 eV off, or about 100% of their mean size). On those molecules ωB97M-V (7%) and CCSD(T) (5%) met our marks. The highest step of one atom's removal didn't predict the measured activation energies of eight whole etches of Si and SiO₂, and missed our mark. Three of those, all by halogens or their atoms, had a stage for which no path to a stable product was found, and the other five were off by 0.8 eV on average (about 80%). These checks, and any counts of repeated searches, are from calculations in our DFT code, another code. The quickest 26 of 28 steps that were searched afresh in both codes had the same sort of outcome, though in one a search found only a part of the path. Their r²SCAN+rVV10 barriers and other energies differed by a mean 0.018 eV (under 2%), and by at most 0.05 eV but for two reaction energies (0.13 and 0.28 eV), whose searches probably found different products. The other 2 weren't compared. RPBE has no dispersion term, so can put a state that dispersion binds, as it does a large adsorbed molecule, far too high. The methods' agreement is therefore also counted without it."}, {"for": ["HF", "H₂O"], "about": "Plane-wave PAW DFT on slabs in VASP 6.6.1, with no zero-point terms. A learned potential proposed the structures, r²SCAN+rVV10 converged them, and any other method is a single point on those. Where 17 saddles from the same search were set against experiments, mostly for small molecules on silicon and metals, r²SCAN+rVV10's energy from the gas was off by 0.38 eV on average (70% of their mean size), and too low in 16. Against seven measured activation energies of eliminations from silanes, halodisilanes and germanes in the gas, r²SCAN+rVV10 with zero-point terms was off by 0.18 eV on average (8%), and missed our mark on the changes between like reactions (0.28 eV off, or about 100% of their mean size). On those molecules ωB97M-V (7%) and CCSD(T) (5%) met our marks. The highest step of one atom's removal didn't predict the measured activation energies of eight whole etches of Si and SiO₂, and missed our mark. Three of those, all by halogens or their atoms, had a stage for which no path to a stable product was found, and the other five were off by 0.8 eV on average (about 80%). These checks, and any counts of repeated searches, are from calculations in our DFT code, another code. The quickest 26 of 28 steps that were searched afresh in both codes had the same sort of outcome, though in one a search found only a part of the path. Their r²SCAN+rVV10 barriers and other energies differed by a mean 0.018 eV (under 2%), and by at most 0.05 eV but for two reaction energies (0.13 and 0.28 eV), whose searches probably found different products. The other 2 weren't compared. RPBE has no dispersion term, so can put a state that dispersion binds, as it does a large adsorbed molecule, far too high. The methods' agreement is therefore also counted without it. A value “on a cluster” is a hybrid's on the slab, corrected to the named method on a cluster that is cut from it, and so isn't independent of that hybrid's."}], "members": [{"member": "HBr", "note": "No path was found."}, {"member": "HCl", "note": "No path was found."}, {"member": "HF", "note": "Its own record lists a doubt.", "r²SCAN+rVV10": 1.68, "HSE06-D3(BJ)": 1.79, "rev-vdW-DF2": 1.56, "RPBE": 1.63}, {"member": "H₂O", "note": "Its own record lists a doubt.", "r²SCAN+rVV10": 1.35, "HSE06-D3(BJ)": 1.41, "rev-vdW-DF2": 1.3, "RPBE": 1.49}], "agreement": {"margin": 0.03, "all methods but RPBE": {"on_each_member's_sign": {"agree": 2, "disagree": 0}, "on_each_pair's_order": {"agree": 1, "disagree": 0}}, "all methods": {"on_each_member's_sign": {"agree": 2, "disagree": 0}, "on_each_pair's_order": {"agree": 1, "disagree": 0}}, "HSE06-D3(BJ) against r²SCAN+rVV10": {"on_each_member's_sign": {"agree": 2, "disagree": 0}, "on_each_pair's_order": {"agree": 1, "disagree": 0}, "mean_difference": 0.085, "mean_absolute_difference_as_percent_of_the_mean_size": 5.6, "mean_absolute_difference_in_changes_between_members_as_percent_of_their_mean_size": 15.2}, "rev-vdW-DF2 against r²SCAN+rVV10": {"on_each_member's_sign": {"agree": 2, "disagree": 0}, "on_each_pair's_order": {"agree": 1, "disagree": 0}, "mean_difference": -0.085, "mean_absolute_difference_as_percent_of_the_mean_size": 5.6, "mean_absolute_difference_in_changes_between_members_as_percent_of_their_mean_size": 21.2}, "RPBE against r²SCAN+rVV10": {"on_each_member's_sign": {"agree": 2, "disagree": 0}, "on_each_pair's_order": {"agree": 1, "disagree": 0}, "mean_difference": 0.045, "mean_absolute_difference_as_percent_of_the_mean_size": 6.3, "mean_absolute_difference_in_changes_between_members_as_percent_of_their_mean_size": 57.6}}}, {"quantity": "the largest rise on the whole way from the reactants to the products, any desorption included, in eV", "methods_and_checks": [{"for": ["HBr", "HCl"], "about": "Plane-wave PAW DFT on slabs in VASP 6.6.1, with no zero-point terms. A learned potential proposed the structures, r²SCAN+rVV10 converged them, and any other method is a single point on those. Where 17 saddles from the same search were set against experiments, mostly for small molecules on silicon and metals, r²SCAN+rVV10's energy from the gas was off by 0.38 eV on average (70% of their mean size), and too low in 16. Against seven measured activation energies of eliminations from silanes, halodisilanes and germanes in the gas, r²SCAN+rVV10 with zero-point terms was off by 0.18 eV on average (8%), and missed our mark on the changes between like reactions (0.28 eV off, or about 100% of their mean size). On those molecules ωB97M-V (7%) and CCSD(T) (5%) met our marks. The highest step of one atom's removal didn't predict the measured activation energies of eight whole etches of Si and SiO₂, and missed our mark. Three of those, all by halogens or their atoms, had a stage for which no path to a stable product was found, and the other five were off by 0.8 eV on average (about 80%). These checks, and any counts of repeated searches, are from calculations in our DFT code, another code. The quickest 26 of 28 steps that were searched afresh in both codes had the same sort of outcome, though in one a search found only a part of the path. Their r²SCAN+rVV10 barriers and other energies differed by a mean 0.018 eV (under 2%), and by at most 0.05 eV but for two reaction energies (0.13 and 0.28 eV), whose searches probably found different products. The other 2 weren't compared. RPBE has no dispersion term, so can put a state that dispersion binds, as it does a large adsorbed molecule, far too high. The methods' agreement is therefore also counted without it."}, {"for": ["HF", "H₂O"], "about": "Plane-wave PAW DFT on slabs in VASP 6.6.1, with no zero-point terms. A learned potential proposed the structures, r²SCAN+rVV10 converged them, and any other method is a single point on those. Where 17 saddles from the same search were set against experiments, mostly for small molecules on silicon and metals, r²SCAN+rVV10's energy from the gas was off by 0.38 eV on average (70% of their mean size), and too low in 16. Against seven measured activation energies of eliminations from silanes, halodisilanes and germanes in the gas, r²SCAN+rVV10 with zero-point terms was off by 0.18 eV on average (8%), and missed our mark on the changes between like reactions (0.28 eV off, or about 100% of their mean size). On those molecules ωB97M-V (7%) and CCSD(T) (5%) met our marks. The highest step of one atom's removal didn't predict the measured activation energies of eight whole etches of Si and SiO₂, and missed our mark. Three of those, all by halogens or their atoms, had a stage for which no path to a stable product was found, and the other five were off by 0.8 eV on average (about 80%). These checks, and any counts of repeated searches, are from calculations in our DFT code, another code. The quickest 26 of 28 steps that were searched afresh in both codes had the same sort of outcome, though in one a search found only a part of the path. Their r²SCAN+rVV10 barriers and other energies differed by a mean 0.018 eV (under 2%), and by at most 0.05 eV but for two reaction energies (0.13 and 0.28 eV), whose searches probably found different products. The other 2 weren't compared. RPBE has no dispersion term, so can put a state that dispersion binds, as it does a large adsorbed molecule, far too high. The methods' agreement is therefore also counted without it. A value “on a cluster” is a hybrid's on the slab, corrected to the named method on a cluster that is cut from it, and so isn't independent of that hybrid's."}], "members": [{"member": "HBr", "note": "No path was found."}, {"member": "HCl", "note": "No path was found."}, {"member": "HF", "note": "Its own record lists a doubt.", "r²SCAN+rVV10": 1.68, "HSE06-D3(BJ)": 1.79, "rev-vdW-DF2": 1.56, "RPBE": 1.63}, {"member": "H₂O", "note": "Its own record lists a doubt.", "r²SCAN+rVV10": 1.35, "HSE06-D3(BJ)": 1.41, "rev-vdW-DF2": 1.3, "RPBE": 1.49}], "agreement": {"margin": 0.03, "all methods but RPBE": {"on_each_member's_sign": {"agree": 2, "disagree": 0}, "on_each_pair's_order": {"agree": 1, "disagree": 0}}, "all methods": {"on_each_member's_sign": {"agree": 2, "disagree": 0}, "on_each_pair's_order": {"agree": 1, "disagree": 0}}, "HSE06-D3(BJ) against r²SCAN+rVV10": {"on_each_member's_sign": {"agree": 2, "disagree": 0}, "on_each_pair's_order": {"agree": 1, "disagree": 0}, "mean_difference": 0.085, "mean_absolute_difference_as_percent_of_the_mean_size": 5.6, "mean_absolute_difference_in_changes_between_members_as_percent_of_their_mean_size": 15.2}, "rev-vdW-DF2 against r²SCAN+rVV10": {"on_each_member's_sign": {"agree": 2, "disagree": 0}, "on_each_pair's_order": {"agree": 1, "disagree": 0}, "mean_difference": -0.085, "mean_absolute_difference_as_percent_of_the_mean_size": 5.6, "mean_absolute_difference_in_changes_between_members_as_percent_of_their_mean_size": 21.2}, "RPBE against r²SCAN+rVV10": {"on_each_member's_sign": {"agree": 2, "disagree": 0}, "on_each_pair's_order": {"agree": 1, "disagree": 0}, "mean_difference": 0.045, "mean_absolute_difference_as_percent_of_the_mean_size": 6.3, "mean_absolute_difference_in_changes_between_members_as_percent_of_their_mean_size": 57.6}}}, {"quantity": "the saddle's energy from the gas, in eV", "methods_and_checks": [{"for": ["HBr", "HCl"], "about": "Plane-wave PAW DFT on slabs in VASP 6.6.1, with no zero-point terms. A learned potential proposed the structures, r²SCAN+rVV10 converged them, and any other method is a single point on those. Where 17 saddles from the same search were set against experiments, mostly for small molecules on silicon and metals, r²SCAN+rVV10's energy from the gas was off by 0.38 eV on average (70% of their mean size), and too low in 16. Against seven measured activation energies of eliminations from silanes, halodisilanes and germanes in the gas, r²SCAN+rVV10 with zero-point terms was off by 0.18 eV on average (8%), and missed our mark on the changes between like reactions (0.28 eV off, or about 100% of their mean size). On those molecules ωB97M-V (7%) and CCSD(T) (5%) met our marks. The highest step of one atom's removal didn't predict the measured activation energies of eight whole etches of Si and SiO₂, and missed our mark. Three of those, all by halogens or their atoms, had a stage for which no path to a stable product was found, and the other five were off by 0.8 eV on average (about 80%). These checks, and any counts of repeated searches, are from calculations in our DFT code, another code. The quickest 26 of 28 steps that were searched afresh in both codes had the same sort of outcome, though in one a search found only a part of the path. Their r²SCAN+rVV10 barriers and other energies differed by a mean 0.018 eV (under 2%), and by at most 0.05 eV but for two reaction energies (0.13 and 0.28 eV), whose searches probably found different products. The other 2 weren't compared. RPBE has no dispersion term, so can put a state that dispersion binds, as it does a large adsorbed molecule, far too high. The methods' agreement is therefore also counted without it."}, {"for": ["HF", "H₂O"], "about": "Plane-wave PAW DFT on slabs in VASP 6.6.1, with no zero-point terms. A learned potential proposed the structures, r²SCAN+rVV10 converged them, and any other method is a single point on those. Where 17 saddles from the same search were set against experiments, mostly for small molecules on silicon and metals, r²SCAN+rVV10's energy from the gas was off by 0.38 eV on average (70% of their mean size), and too low in 16. Against seven measured activation energies of eliminations from silanes, halodisilanes and germanes in the gas, r²SCAN+rVV10 with zero-point terms was off by 0.18 eV on average (8%), and missed our mark on the changes between like reactions (0.28 eV off, or about 100% of their mean size). On those molecules ωB97M-V (7%) and CCSD(T) (5%) met our marks. The highest step of one atom's removal didn't predict the measured activation energies of eight whole etches of Si and SiO₂, and missed our mark. Three of those, all by halogens or their atoms, had a stage for which no path to a stable product was found, and the other five were off by 0.8 eV on average (about 80%). These checks, and any counts of repeated searches, are from calculations in our DFT code, another code. The quickest 26 of 28 steps that were searched afresh in both codes had the same sort of outcome, though in one a search found only a part of the path. Their r²SCAN+rVV10 barriers and other energies differed by a mean 0.018 eV (under 2%), and by at most 0.05 eV but for two reaction energies (0.13 and 0.28 eV), whose searches probably found different products. The other 2 weren't compared. RPBE has no dispersion term, so can put a state that dispersion binds, as it does a large adsorbed molecule, far too high. The methods' agreement is therefore also counted without it. A value “on a cluster” is a hybrid's on the slab, corrected to the named method on a cluster that is cut from it, and so isn't independent of that hybrid's."}], "members": [{"member": "HBr", "note": "No path was found."}, {"member": "HCl", "note": "No path was found."}, {"member": "HF", "note": "Its own record lists a doubt.", "r²SCAN+rVV10": 0.95, "HSE06-D3(BJ)": 1.13, "rev-vdW-DF2": 0.87, "RPBE": 1.27, "ωB97M-V on a cluster": 1.13}, {"member": "H₂O", "note": "Its own record lists a doubt.", "r²SCAN+rVV10": 0.67, "HSE06-D3(BJ)": 0.79, "rev-vdW-DF2": 0.66, "RPBE": 1.23, "ωB97M-V on a cluster": 0.78}], "agreement": {"margin": 0.03, "all methods but RPBE and ωB97M-V on a cluster": {"on_each_member's_sign": {"agree": 2, "disagree": 0}, "on_each_pair's_order": {"agree": 1, "disagree": 0}}, "all methods": {"on_each_member's_sign": {"agree": 2, "disagree": 0}, "on_each_pair's_order": {"agree": 1, "disagree": 0}}, "HSE06-D3(BJ) against r²SCAN+rVV10": {"on_each_member's_sign": {"agree": 2, "disagree": 0}, "on_each_pair's_order": {"agree": 1, "disagree": 0}, "mean_difference": 0.15, "mean_absolute_difference_as_percent_of_the_mean_size": 18.5, "mean_absolute_difference_in_changes_between_members_as_percent_of_their_mean_size": 21.4}, "rev-vdW-DF2 against r²SCAN+rVV10": {"on_each_member's_sign": {"agree": 2, "disagree": 0}, "on_each_pair's_order": {"agree": 1, "disagree": 0}, "mean_difference": -0.045, "mean_absolute_difference_as_percent_of_the_mean_size": 5.6, "mean_absolute_difference_in_changes_between_members_as_percent_of_their_mean_size": 25.0}, "RPBE against r²SCAN+rVV10": {"on_each_member's_sign": {"agree": 2, "disagree": 0}, "on_each_pair's_order": {"agree": 1, "disagree": 0}, "mean_difference": 0.44, "mean_absolute_difference_as_percent_of_the_mean_size": 54.3, "mean_absolute_difference_in_changes_between_members_as_percent_of_their_mean_size": 85.7}, "ωB97M-V on a cluster against r²SCAN+rVV10": {"on_each_member's_sign": {"agree": 2, "disagree": 0}, "on_each_pair's_order": {"agree": 1, "disagree": 0}, "mean_difference": 0.145, "mean_absolute_difference_as_percent_of_the_mean_size": 17.9, "mean_absolute_difference_in_changes_between_members_as_percent_of_their_mean_size": 25.0}}}, {"quantity": "the adsorption energy, in eV", "methods_and_checks": [{"for": ["HBr", "HCl"], "about": "Plane-wave PAW DFT on slabs in VASP 6.6.1, with no zero-point terms. A learned potential proposed the structures, r²SCAN+rVV10 converged them, and any other method is a single point on those. Where 17 saddles from the same search were set against experiments, mostly for small molecules on silicon and metals, r²SCAN+rVV10's energy from the gas was off by 0.38 eV on average (70% of their mean size), and too low in 16. Against seven measured activation energies of eliminations from silanes, halodisilanes and germanes in the gas, r²SCAN+rVV10 with zero-point terms was off by 0.18 eV on average (8%), and missed our mark on the changes between like reactions (0.28 eV off, or about 100% of their mean size). On those molecules ωB97M-V (7%) and CCSD(T) (5%) met our marks. The highest step of one atom's removal didn't predict the measured activation energies of eight whole etches of Si and SiO₂, and missed our mark. Three of those, all by halogens or their atoms, had a stage for which no path to a stable product was found, and the other five were off by 0.8 eV on average (about 80%). These checks, and any counts of repeated searches, are from calculations in our DFT code, another code. The quickest 26 of 28 steps that were searched afresh in both codes had the same sort of outcome, though in one a search found only a part of the path. Their r²SCAN+rVV10 barriers and other energies differed by a mean 0.018 eV (under 2%), and by at most 0.05 eV but for two reaction energies (0.13 and 0.28 eV), whose searches probably found different products. The other 2 weren't compared. RPBE has no dispersion term, so can put a state that dispersion binds, as it does a large adsorbed molecule, far too high. The methods' agreement is therefore also counted without it."}, {"for": ["HF", "H₂O"], "about": "Plane-wave PAW DFT on slabs in VASP 6.6.1, with no zero-point terms. A learned potential proposed the structures, r²SCAN+rVV10 converged them, and any other method is a single point on those. Where 17 saddles from the same search were set against experiments, mostly for small molecules on silicon and metals, r²SCAN+rVV10's energy from the gas was off by 0.38 eV on average (70% of their mean size), and too low in 16. Against seven measured activation energies of eliminations from silanes, halodisilanes and germanes in the gas, r²SCAN+rVV10 with zero-point terms was off by 0.18 eV on average (8%), and missed our mark on the changes between like reactions (0.28 eV off, or about 100% of their mean size). On those molecules ωB97M-V (7%) and CCSD(T) (5%) met our marks. The highest step of one atom's removal didn't predict the measured activation energies of eight whole etches of Si and SiO₂, and missed our mark. Three of those, all by halogens or their atoms, had a stage for which no path to a stable product was found, and the other five were off by 0.8 eV on average (about 80%). These checks, and any counts of repeated searches, are from calculations in our DFT code, another code. The quickest 26 of 28 steps that were searched afresh in both codes had the same sort of outcome, though in one a search found only a part of the path. Their r²SCAN+rVV10 barriers and other energies differed by a mean 0.018 eV (under 2%), and by at most 0.05 eV but for two reaction energies (0.13 and 0.28 eV), whose searches probably found different products. The other 2 weren't compared. RPBE has no dispersion term, so can put a state that dispersion binds, as it does a large adsorbed molecule, far too high. The methods' agreement is therefore also counted without it. A value “on a cluster” is a hybrid's on the slab, corrected to the named method on a cluster that is cut from it, and so isn't independent of that hybrid's."}], "members": [{"member": "HBr", "note": "Its own record lists a doubt.", "r²SCAN+rVV10": -0.46, "HSE06-D3(BJ)": -0.49, "rev-vdW-DF2": -0.45, "RPBE": -0.08}, {"member": "HCl", "note": "Its own record lists a doubt.", "r²SCAN+rVV10": -0.47, "HSE06-D3(BJ)": -0.47, "rev-vdW-DF2": -0.46, "RPBE": -0.13}, {"member": "HF", "note": "Its own record lists a doubt.", "r²SCAN+rVV10": -0.73, "HSE06-D3(BJ)": -0.66, "rev-vdW-DF2": -0.69, "RPBE": -0.35}, {"member": "H₂O", "note": "Its own record lists a doubt.", "r²SCAN+rVV10": -0.67, "HSE06-D3(BJ)": -0.62, "rev-vdW-DF2": -0.64, "RPBE": -0.26}], "agreement": {"margin": 0.03, "all methods but RPBE": {"on_each_member's_sign": {"agree": 4, "disagree": 0}, "on_each_pair's_order": {"agree": 5, "disagree": 0, "too_close_to_tell": 1}}, "all methods": {"on_each_member's_sign": {"agree": 4, "disagree": 0}, "on_each_pair's_order": {"agree": 5, "disagree": 0, "too_close_to_tell": 1}}, "HSE06-D3(BJ) against r²SCAN+rVV10": {"on_each_member's_sign": {"agree": 4, "disagree": 0}, "on_each_pair's_order": {"agree": 5, "disagree": 0, "too_close_to_tell": 1}, "mean_difference": 0.0225, "mean_absolute_difference_as_percent_of_the_mean_size": 6.4, "mean_absolute_difference_in_changes_between_members_as_percent_of_their_mean_size": 34.7}, "rev-vdW-DF2 against r²SCAN+rVV10": {"on_each_member's_sign": {"agree": 4, "disagree": 0}, "on_each_pair's_order": {"agree": 5, "disagree": 0, "too_close_to_tell": 1}, "mean_difference": 0.0225, "mean_absolute_difference_as_percent_of_the_mean_size": 3.9, "mean_absolute_difference_in_changes_between_members_as_percent_of_their_mean_size": 10.9}, "RPBE against r²SCAN+rVV10": {"on_each_member's_sign": {"agree": 4, "disagree": 0}, "on_each_pair's_order": {"agree": 5, "disagree": 0, "too_close_to_tell": 1}, "mean_difference": 0.378, "mean_absolute_difference_as_percent_of_the_mean_size": 64.8, "mean_absolute_difference_in_changes_between_members_as_percent_of_their_mean_size": 20.8}}}, {"quantity": "the reaction energy, in eV", "methods_and_checks": [{"for": ["HBr", "HCl"], "about": "Plane-wave PAW DFT on slabs in VASP 6.6.1, with no zero-point terms. A learned potential proposed the structures, r²SCAN+rVV10 converged them, and any other method is a single point on those. Where 17 saddles from the same search were set against experiments, mostly for small molecules on silicon and metals, r²SCAN+rVV10's energy from the gas was off by 0.38 eV on average (70% of their mean size), and too low in 16. Against seven measured activation energies of eliminations from silanes, halodisilanes and germanes in the gas, r²SCAN+rVV10 with zero-point terms was off by 0.18 eV on average (8%), and missed our mark on the changes between like reactions (0.28 eV off, or about 100% of their mean size). On those molecules ωB97M-V (7%) and CCSD(T) (5%) met our marks. The highest step of one atom's removal didn't predict the measured activation energies of eight whole etches of Si and SiO₂, and missed our mark. Three of those, all by halogens or their atoms, had a stage for which no path to a stable product was found, and the other five were off by 0.8 eV on average (about 80%). These checks, and any counts of repeated searches, are from calculations in our DFT code, another code. The quickest 26 of 28 steps that were searched afresh in both codes had the same sort of outcome, though in one a search found only a part of the path. Their r²SCAN+rVV10 barriers and other energies differed by a mean 0.018 eV (under 2%), and by at most 0.05 eV but for two reaction energies (0.13 and 0.28 eV), whose searches probably found different products. The other 2 weren't compared. RPBE has no dispersion term, so can put a state that dispersion binds, as it does a large adsorbed molecule, far too high. The methods' agreement is therefore also counted without it."}, {"for": ["HF", "H₂O"], "about": "Plane-wave PAW DFT on slabs in VASP 6.6.1, with no zero-point terms. A learned potential proposed the structures, r²SCAN+rVV10 converged them, and any other method is a single point on those. Where 17 saddles from the same search were set against experiments, mostly for small molecules on silicon and metals, r²SCAN+rVV10's energy from the gas was off by 0.38 eV on average (70% of their mean size), and too low in 16. Against seven measured activation energies of eliminations from silanes, halodisilanes and germanes in the gas, r²SCAN+rVV10 with zero-point terms was off by 0.18 eV on average (8%), and missed our mark on the changes between like reactions (0.28 eV off, or about 100% of their mean size). On those molecules ωB97M-V (7%) and CCSD(T) (5%) met our marks. The highest step of one atom's removal didn't predict the measured activation energies of eight whole etches of Si and SiO₂, and missed our mark. Three of those, all by halogens or their atoms, had a stage for which no path to a stable product was found, and the other five were off by 0.8 eV on average (about 80%). These checks, and any counts of repeated searches, are from calculations in our DFT code, another code. The quickest 26 of 28 steps that were searched afresh in both codes had the same sort of outcome, though in one a search found only a part of the path. Their r²SCAN+rVV10 barriers and other energies differed by a mean 0.018 eV (under 2%), and by at most 0.05 eV but for two reaction energies (0.13 and 0.28 eV), whose searches probably found different products. The other 2 weren't compared. RPBE has no dispersion term, so can put a state that dispersion binds, as it does a large adsorbed molecule, far too high. The methods' agreement is therefore also counted without it. A value “on a cluster” is a hybrid's on the slab, corrected to the named method on a cluster that is cut from it, and so isn't independent of that hybrid's."}], "members": [{"member": "HBr", "note": "Its own record lists a doubt.", "r²SCAN+rVV10": -1.05, "HSE06-D3(BJ)": -1.06, "rev-vdW-DF2": -0.95, "RPBE": -0.28}, {"member": "HCl", "note": "Its own record lists a doubt.", "r²SCAN+rVV10": -1.03, "HSE06-D3(BJ)": -0.98, "rev-vdW-DF2": -0.93, "RPBE": -0.31}, {"member": "HF", "note": "Its own record lists a doubt.", "r²SCAN+rVV10": -1.46, "HSE06-D3(BJ)": -1.28, "rev-vdW-DF2": -1.28, "RPBE": -0.83, "ωB97M-V on a cluster": -1.48}, {"member": "H₂O", "note": "Its own record lists a doubt. It's to the lowest product found. The path's own is -0.98 eV in r²SCAN+rVV10.", "r²SCAN+rVV10": -1.07, "HSE06-D3(BJ)": -0.91, "rev-vdW-DF2": -0.92, "RPBE": -0.36}], "agreement": {"margin": 0.03, "all methods but RPBE and ωB97M-V on a cluster": {"on_each_member's_sign": {"agree": 4, "disagree": 0}, "on_each_pair's_order": {"agree": 3, "disagree": 1, "too_close_to_tell": 2}}, "all methods": {"on_each_member's_sign": {"agree": 4, "disagree": 0}, "on_each_pair's_order": {"agree": 3, "disagree": 2, "too_close_to_tell": 1}}, "HSE06-D3(BJ) against r²SCAN+rVV10": {"on_each_member's_sign": {"agree": 4, "disagree": 0}, "on_each_pair's_order": {"agree": 3, "disagree": 1, "too_close_to_tell": 2}, "mean_difference": 0.095, "mean_absolute_difference_as_percent_of_the_mean_size": 8.7, "mean_absolute_difference_in_changes_between_members_as_percent_of_their_mean_size": 51.9}, "rev-vdW-DF2 against r²SCAN+rVV10": {"on_each_member's_sign": {"agree": 4, "disagree": 0}, "on_each_pair's_order": {"agree": 3, "disagree": 0, "too_close_to_tell": 3}, "mean_difference": 0.133, "mean_absolute_difference_as_percent_of_the_mean_size": 11.5, "mean_absolute_difference_in_changes_between_members_as_percent_of_their_mean_size": 22.1}, "RPBE against r²SCAN+rVV10": {"on_each_member's_sign": {"agree": 4, "disagree": 0}, "on_each_pair's_order": {"agree": 4, "disagree": 0, "too_close_to_tell": 2}, "mean_difference": 0.708, "mean_absolute_difference_as_percent_of_the_mean_size": 61.4, "mean_absolute_difference_in_changes_between_members_as_percent_of_their_mean_size": 32.8}}}]}